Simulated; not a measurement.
{"formula": "HfTiO4", "space_group": "P2/c", "property": "Bader charges", "method": {"name": "r²SCAN, with Bader's analysis of the density", "program": "our DFT code", "known_error": "In our tests on over 100 crystals, our DFT code's and VASP's mean charges of an element differed by 0.01 e in the median, and by about 0.3 e at most, in perchlorates, where our DFT code's match a calculation with all the electrons."}, "notes": ["Sites are numbered by element in the order of the structure's list, and are given only where an element's atoms differ by 0.05 e or more.", "A Bader charge is not an oxidation state: in a salt it's usually smaller, and in an alloy it also counts how the atoms share the space.", "Our own script averages the atoms' charges, and gives any maximum of the density on a bond between two like atoms of a non-metal or metalloid to those atoms.", "The values leave out spin–orbit coupling.", "The remaining notes are on the crystal's structure and ground state.", "In a wide-gap oxide of Ti, V, Nb, Ta, Mo or W, the gap in r²SCAN is typically 0 to 15% below the measured edge of absorption, by our tests."], "values": {"mean_charges_e": {"Hf": 2.76, "Ti": 2.34, "O": -1.28}, "charges_of_unlike_sites_e": {"O1": -1.25, "O2": -1.3}, "mean_basin_volumes_Å3": {"Hf": 9.7, "Ti": 6.9, "O": 11.6}}, "structure": {"cell": {"a": 4.884, "b": 5.162, "c": 5.021, "beta": 97.01}, "sites": [["Hf", "2e", 0, 0.2369, 0.25], ["Ti", "2f", 0.5, 0.697, 0.25], ["O", "4g", 0.2377, 0.0763, 0.5902], ["O", "4g", 0.2544, 0.4356, 0.9942]], "relaxed_in": "r²SCAN", "starting_structure": "a calculated one from the Alexandria database"}, "ground_state": {"method": "r²SCAN", "program": "our DFT code", "energy_above_hull_meV_per_atom": 17, "magnetic_order": "none"}, "run_times": {"this_property": ["Our DFT code, r²SCAN single point with Bader charges (12 atoms, 300 k-points): 29 s on 4 vCPUs (Intel Xeon)."]}}